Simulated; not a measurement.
{"formula": "Sc6MnSb2", "space_group": "P-62m", "property": "surface energy and work function", "of": {"face": "(0 0 0 1)", "terminations": ["Sc3Mn, with Sc3Sb2 at 2.06 Å beneath it as cut", "Sc3Sb2, with Sc3Mn at 2.06 Å beneath it as cut"]}, "method": {"name": "r²SCAN on a slab", "program": "dft", "known_error": "In our r²SCAN tests on four faces of Fe and Ni, work functions were 0.25 to 1.0 eV too low, and Fe's mean surface energy matched measurement; other magnets' are untested."}, "notes": ["The slab was started in the crystal's magnetic order, and no other was tried at the face.", "The surface stress is rough: in our test on one face of a metal, it went from 0.8 to 1.9 N/m with the mesh and the thickness.", "The moments are sizes, for each element's outermost atoms, however deep those lie. Each is within a sphere whose radius is about 0.4 of its atom's shortest bond, so a change in that bond at the face changes the value by that alone.", "The cut breaks 18.0 Sc–Sc (3.35 to 3.44 Å), 12.0 Sc–Sb (3.10 Å) and 6.0 Sc–Mn (2.74 Å) bonds per nm², for the two new faces together.", "The slab's two sides differ, so its energy and stress are their means, and any pair of numbers is in the order of the terminations.", "The slab is bare and stoichiometric. A learned potential (PET-OMat) chose its cut and starting positions, from which r²SCAN relaxed it, with its middle held. A reconstruction may have been missed, and no other thickness was tried.", "The values leave out spin–orbit coupling.", "The remaining notes are on the crystal's structure and ground state.", "r²SCAN can give a metal moments that are too large, or that the real one lacks, and can choose the wrong order."], "values": {"mean_surface_energy_J_per_m2": 1.28, "work_function_eV": [3.37, 3.5], "mean_tensile_surface_stress_averaged_over_directions_N_per_m": 1.2, "outer_atoms_move_out_from_slab_middle_A": [{"Sc": -0.13, "Mn": 0.16}, {"Sc": -0.04, "Sb": -0.04}], "moment_within_spheres_of_topmost_atoms_μB": [{"Sc": 0.09, "Mn": 4.18}, {"Sc": 0.22, "Mn": 3.43}], "their_moment_within_spheres_in_the_crystal_μB": [{"Sc": 0.46, "Mn": 3.45}, {"Sc": 0.42, "Mn": 3.45}]}, "structure": {"cell": {"a": 7.59, "c": 4.122}, "sites": [["Sc", "3f", 0.4004, 0, 0], ["Sc", "3g", 0.7629, 0, 0.5], ["Mn", "1a", 0, 0, 0], ["Sb", "2d", "1/3", "2/3", 0.5]], "relaxed_in": "r²SCAN", "starting_structure": "a calculated one, made by putting other elements into a structure from the Materials Project or the Crystallography Open Database and relaxing it with the learned potential PET-OMat", "slab": {"atoms": 27, "thickness_A": 12.4, "surface_cell": {"a": 7.59, "b": 7.59, "gamma": 120.0}}}, "ground_state": {"method": "r²SCAN", "program": "dft", "energy_above_hull_meV_per_atom": 0, "magnetic_order": "ferrimagnetic"}, "run_times": {"this_property": ["The learned potential PET-OMat, first guess at the structure, which DFT may not use (9 atoms): 9 s on 4 vCPUs (AMD EPYC).", "The learned potential PET-OMat, screening and relaxations of candidate slabs, 3 runs (at most 96 atoms): from 31 s (1 face) to 3.1 min (10 faces) on 16 vCPUs, summing to 4.7 min.", "r²SCAN relaxation in a fixed cell (18 atoms, 45 k-points, spin-polarised, cell with vacuum, 4 steps): 2.2 min on 4 vCPUs (AMD EPYC).", "r²SCAN relaxation in a fixed cell, 2 runs (27 atoms, spin-polarised, cell with vacuum, 5 steps): 51 s (25 k-points) and 3.5 min (27 k-points) on 16 vCPUs.", "r²SCAN single point, 3 runs (spin-polarised): from 5.4 min (18 atoms, 112 k-points, cell with vacuum) to 6.9 min (9 atoms, 1,260 k-points) on 4 vCPUs (Intel Xeon 6975P-C), summing to 18 min.", "r²SCAN single point, 3 runs (spin-polarised): from 28 s (9 atoms, 1,024 k-points) to 2.5 min (27 atoms, 70 k-points, cell with vacuum) on 16 vCPUs, summing to 4.5 min.", "Together these used 5.0 vCPU-hours.", "These runs were for 3 cuts of its faces together."]}}